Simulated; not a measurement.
{"formula": "Mg3Pd2Au3", "space_group": "Pmmm", "property": "orbital make-up of the electronic states", "method": {"name": "r²SCAN, with Löwdin's projections of the states", "program": "our DFT code", "known_error": "In our tests on 61 crystals, our DFT code and VASP agreed within 0.05 eV on a centre and 1 point on a share nine times in ten, but another choice of orbitals often changes a share by 10 to 60% of itself, and typically moves a centre by 0.1 eV, or by 0.3 for an early metal's d and 0.7 for a metal's p."}, "notes": ["Our DFT code projects the states on free atoms' orbitals, made orthogonal by Löwdin's method, and our own script averages over energy, so counts and shares are approximate.", "A shell's centre is the mean energy of the middle 80% of its filled states, over all its element's atoms, and its marks are the means around their 10% and 90% points. Its count includes its share of the bonds, so a formally empty shell has one too.", "Energies are from the Fermi level, and states are counted down to −12 eV. A shell may have gaps between its marks, so its centre is a mean and needn't be a level. Weight in a distant band can pull a mark far out, and the centre too.", "Densities of states are of both spins, and are converged to about 5%, except beside narrow peaks and in dips. Those at the Fermi level are averaged over about 0.1 eV, so beside a steep edge they take in its tail.", "These states are calculated without spin–orbit coupling, which would split Au 5d."], "caution": "Some of these results are doubtful; see the notes after them.", "values": {"filled_shells": {"Pd 4d": {"electrons_per_atom": 9.6, "centre_eV": -3.01, "lower_mark_eV": -5.2, "upper_mark_eV": -1.9}, "Au 5d": {"electrons_per_atom": 9.8, "centre_eV": -4.98, "lower_mark_eV": -6.2, "upper_mark_eV": -2.9}}, "states_at_the_fermi_level_per_eV_per_atom": 0.32, "mean_states_per_eV_per_atom_in_ranges_from_the_fermi_level": {"−1.5 to 0 eV": 0.27, "−0.3 to 0 eV": 0.3, "0 to 0.3 eV": 0.33, "0 to 1.5 eV": 0.29}, "shares_at_the_fermi_level_percent": {"Pd 4d": 19, "Au 5d": 9, "the rest": 73}, "states_at_the_fermi_level_per_eV_per_atom_of_its_element": {"Pd 4d": 0.25, "Au 5d": 0.074}}, "structure": {"cell": {"a": 4.102, "b": 4.134, "c": 7.76}, "sites": [["Mg", "1a", 0, 0, 0], ["Mg", "1c", 0, 0, 0.5], ["Mg", "1f", 0.5, 0.5, 0], ["Pd", "2s", 0.5, 0, 0.24], ["Au", "1h", 0.5, 0.5, 0.5], ["Au", "2r", 0, 0.5, 0.2412]], "relaxed_in": "r²SCAN", "starting_structure": "a calculated one from the Alexandria database"}, "ground_state": {"method": "r²SCAN", "program": "our DFT code", "energy_above_hull_meV_per_atom": 23, "magnetic_order": "none"}, "notes_on_the_results": {"notes": ["Within 1.5 eV of the Fermi level the density of states, per eV and atom and averaged over about 0.1 eV, is highest (0.46) at the lower end of that range. Within 1.5 eV of the Fermi level it is lowest (0.18) at −0.65 eV.", "The rest of the states lies in shells that aren't named, such as most elements' outer s, or in no orbital, as between the atoms. At the Fermi level it is so large that the named shells are a poor description. Most metals' empty p shells aren't projected on, so their neighbours' counts and shares take in part of that weight."]}, "run_times": {"this_property": ["Our DFT code, r²SCAN single point with density of states (8 atoms, 405 k-points, 2,304-point k-mesh for the density of states): 18 s on 16 vCPUs (AMD EPYC)."]}}